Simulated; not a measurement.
{"material": "amorphous Sb₄₈Ga₈Te₄₄", "nominal_atomic_percent": {"Ga": 8.0, "Sb": 48.0, "Te": 44.0}, "how_its_cells_were_made": "A learned potential (a NEP) cooled 6 melts of about 100 atoms (starting temperature 1200 K) at 0.7 K/ps, under 0.3 GPa, and another, PET-MAD, annealed them. VASP, in r²SCAN+rVV10 without spin, then relaxed each glass's atoms and volume at 0 K. The melts were cooled under a load, which was chosen to bring six trial glasses near their measured densities. So fast a quench leaves more disorder than a real glass has, and the composition may really crystallise or unmix.", "cells": 6, "density": {"method": "The volume that VASP's r²SCAN+rVV10 gave after the learned potential's quench.", "known_error": "It was about 4% under the measured density in 32 chalcogenide glasses and films.", "g_per_cm3": 5.86}, "thermal_conductivity": {"method": "Calculated by the harmonic theory of Allen and Feldman, in r²SCAN+rVV10 without spin, by our plane-wave PAW DFT code. That relaxed each cell's atoms again at its volume, to 0.003 eV/Å, and found its force constants by perturbation theory, at 420 eV and Γ. They were interpolated to 4×4×4 wavevectors, with the long-ranged forces of the Born charges. Those forces are left out in cells 1, 2, 3, 4 and 5, where the filled and empty levels at that k-point, which may be a defect's, lie within 0.5 eV, and the levels there are smeared by 0.05 eV. A mode's diffusivity sums its couplings to the others by the heat flux, and we gave that sum's delta function a Gaussian's standard deviation of 0.28 to 0.29 meV, which is four spacings of the lower half of the modes. The modes have Bose–Einstein statistics, and the structure is frozen at every temperature. Anharmonicity, the long free paths of sound waves, any electrons' heat and a film's interfaces are left out.", "known_error": "It usually reads low, and it failed its check on changes. For about 35 chalcogenide glasses and films at room temperature, it gave a median of about 0.75 of the measured value, and 0.6 to 1.15 for eight in ten. Most bulk selenides read about 0.7, as did Ge₂Sb₂Te₅, the best-measured film, while one laboratory's films and two Te-rich glasses mostly read high. It followed the changes among bulk Ge–Ga–Se glasses, but among like tellurides it did worse than assuming none. Other temperatures are unchecked, and many such glasses soften or crystallise below 600 K.", "numerical_tests": "In tests on about ten chalcogenide cells, another k-point moved the value at 300 K by up to 4%, and the recommended 500 eV by about 1% at most. Leaving out the Born charges' forces lowered it by 2 to 6%. VASP's force constants, with our own sum, gave 7% more in one cell. Twice the atoms moved GeSe₂'s by −1 ± 3%.", "cautions": ["Some of these results are doubtful; see the notes after them."], "at_300_k_w_per_m_k": 0.151, "its_standard_error_over_the_cells": 0.004, "by_cell_at_300_k_w_per_m_k": {"1": 0.16, "2": 0.141, "3": 0.146, "4": 0.158, "5": 0.161, "6": 0.141}, "thermal_diffusivity_at_300_k_mm2_per_s": 0.127, "by_temperature_w_per_m_k": {"100 K": 0.142, "150 K": 0.148, "200 K": 0.15, "250 K": 0.151, "300 K": 0.151, "400 K": 0.152, "500 K": 0.152, "600 K": 0.152}, "notes_on_the_results": {"cautions": ["In cell 4, the Bragg reflections are near or over our limit for a glass, so there may be some crystalline order.", "In cells 3, 4 and 5, some interpolated modes away from Γ are imaginary, and are left out."]}}, "minimum_thermal_conductivity": {"method": "Cahill and Pohl's formula, for comparison, with the speeds of sound from Voigt's averages of VASP's r²SCAN+rVV10 elastic constants. For those a learned potential proposed how the ions follow a strain.", "known_error": "It reads high. For about 35 chalcogenides, the value at 300 K was a median 1.3 times the measured one, and 1.1 to 2.1 for eight in ten. Such cells' Young's moduli average about 14% under the measured ones, so the speeds are probably a little low.", "longitudinal_and_transverse_speeds_km_per_s": [2.35, 1.31], "at_300_k_w_per_m_k": 0.26, "at_high_temperature_w_per_m_k": 0.26}, "thermodynamics": {"method": "Our harmonic sums over the same r²SCAN+rVV10 modes of our DFT code, at constant volume.", "known_error": "They weren't checked against measurements. They leave out anharmonicity, expansion, the glass transition and the configurational entropy.", "heat_capacity_j_per_g_k": {"100 K": 0.171, "150 K": 0.189, "200 K": 0.197, "250 K": 0.2, "300 K": 0.202, "400 K": 0.205, "500 K": 0.206, "600 K": 0.206}, "vibrational_entropy_at_300_k_j_per_k_and_mole_of_atoms": 48.6, "zero_point_energy_mev_per_atom": 18.3}, "vibrations": {"method": "Our sums over the same harmonic r²SCAN+rVV10 modes and Allen–Feldman diffusivities of our DFT code, with the cells pooled. A participation ratio is 1 where all atoms share a mode's energy equally.", "known_error": "They weren't checked against measurements. In four cells of various glasses, VASP's wavenumbers agreed within about 5 cm⁻¹ (root mean square). So small a cell describes the lowest band poorly, and overstates a localised mode's participation ratio.", "columns": ["per cent of the modes", "their mean diffusivity in mm²/s", "per cent of the conductivity at 300 K", "their mean participation ratio at Γ", "per cent of the infrared intensity at Γ, by the Born charges of cell 6"], "by_wavenumber_per_cm": {"0 to 20": [2.9, 0.539, 12.7, 0.36, 0.3], "20 to 40": [11.9, 0.291, 27.7, 0.5, 4.4], "40 to 60": [16.8, 0.194, 26.1, 0.51, 9.1], "60 to 80": [15.1, 0.14, 16.9, 0.47, 15.2], "80 to 100": [8.4, 0.081, 5.4, 0.29, 12.7], "100 to 120": [5.7, 0.043, 2.0, 0.16, 10.5], "120 to 140": [10.5, 0.045, 3.7, 0.22, 17.1], "140 to 160": [14.2, 0.039, 4.2, 0.23, 10.9], "160 to 180": [8.2, 0.019, 1.2, 0.13, 7.7], "180 to 200": [2.7, 0.005, 0.1, 0.04, 3.9], "200 to 220": [2.6, 0.003, 0.1, 0.03, 4.9], "220 to 240": [0.8, 0.002, 0.0, 0.03, 3.4], "260 to 280": [0.1, 0.0, 0.0, 0.02, 0.0]}}, "run_times": ["r²SCAN+rVV10 relaxation, perturbation theory and Allen–Feldman sums in our DFT code, 5 runs (100 atoms): 4,100 to 5,421 s each on 16 vCPUs (AMD EPYC).", "r²SCAN+rVV10 relaxation, perturbation theory with a field and Allen–Feldman sums in our DFT code (100 atoms): 4,333 s on 16 vCPUs (AMD EPYC)."]}